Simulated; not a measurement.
{"compound": "V(acac)2O", "formula": "C10H14O5V", "g_per_mol": 265.2, "ligands_with_charges_guessed_from_their_bond_lengths": {"acac": "CC(=O)C=C(C)[O-], bound by 2 O", "O": "[O-2], bound by 1 O"}, "crystal": "The start is a measured structure (at 141 K, Manabu Hoshino et al., 2005, doi:10.1246/cl.2005.1228; COD 8000027). As it's used here, it's in P-1 and is made of molecules, with 2 C10H14O5V in a primitive cell.", "method": "Plane-wave PAW DFT in VASP 6.6.1, at 520 eV, without spin–orbit coupling. rev-vdW-DF2 relaxed the crystal, with its cell and in its starting symmetry unless a mode at Γ proved clearly unstable, and the free molecule. r²SCAN-D4, r²SCAN+rVV10 and, in all but the dearest crystals, PBE0-D4 are single points on those structures. The compound is taken to stay this crystal and to evaporate whole: melting, other crystal forms, the loss of a ligand and decomposition weren't calculated, so a value doesn't show that it can be sublimed. Each molecule is in a cube that keeps it over 9 Å from its images, with a dipole correction. The crystal's k-mesh is 2×2×2 for its energies, in a primitive cell of 7.2×8.1×11.2 Å. PBE0's exact exchange is cut off at 7 Å in both phases. No larger or smaller molecule was tried in the vapour. Every method shares rev-vdW-DF2's harmonic vibrations. The crystal has no thermal expansion or disorder, which overstates the entropy of sublimation and the pressure. The gas is ideal, with one conformer and any mirror image. Above its melting point the real pressure is the liquid's, which is lower. The vibrations come from finite differences, of 0.015 Å in the gas and 0.015 Å in the crystal, in a cell of 180 atoms at one k-point, with Phonopy and no dipole–dipole correction. Imaginary modes count as real, and none as under 8 cm⁻¹. By our own approximation, each group that can turn has a weak further spring, so that its entropy tends to a free rotor's and doesn't grow without limit.", "known_errors": ["In a check against measurements, rev-vdW-DF2 met our marks for enthalpies and temperatures, but missed our mark for changes between like compounds. They're mostly halides, carbonyls, cyclopentadienyls and β-diketonates, with no amide or alkoxide. Some vibrations, single points and gases' shapes were redone after its first scores.", "On 69 measured crystals the enthalpy's mean error was 13% in rev-vdW-DF2, 13% in r²SCAN-D4, 19% in r²SCAN+rVV10 and 11% in PBE0-D4, with biases of +8%, +3%, +17% and +3%. Part of that is the measurements', as two of one compound differ by 13% on average, in the 39 that have several. In rev-vdW-DF2 the change between 92 like pairs was off by 14 kJ/mol (81% of its mean size), with the right sign in 40 of the 53 changes of 10 kJ/mol or more.", "On 29, the kelvins at which a measured pressure is reached were off by 8%, 12%, 8% and 12%, in that order of methods, and the pressures by a mean 1.0, 1.6, 1.0 and 1.7 powers of ten. For the 16 metal-organics, hypothetical packings included, log10 of the calculated pressure over the measured one averaged +1.2, +1.9, +0.1 and +2.4, and 9 M(acac)3's entropies of sublimation were 12 to 20% too high, which r²SCAN+rVV10's high enthalpies offset.", "Hypothetical packings were off by 24% in 25 enthalpies and 15% in 6 temperatures, in rev-vdW-DF2. The worst temperature, ZrBr4's, was off by -44%.", "A second DFT program, our DFT code, repeated 44 early crystals' static energies on the same structures. It differed by a mean 1.5% in r²SCAN+rVV10, but was always lower in rev-vdW-DF2: by 4 to 7% for compounds with carbon, and by up to 18% for halides.", "In small crystals, 680 eV (six tested) or finer grids (five) moved the static energies by 0.6% at most. Another 3 Å on the least vacuum and the mesh's least repeat (eleven) moved them by up to 0.3%, or 2% in SbI3. A larger cell for the vibrations moved six crystals' entropies by up to 1.6%, and their lowest optical modes by up to 7%, but in 39 whose first cell had forces of over 0.04 eV/Å it moved the entropy by up to 6%, and in 17 of those a low mode by 10 to 58%. ", "For a random 30 early molecules of over 35 atoms, a longer search of the gas's shapes, from another seed, gained at most 0.6 kJ/mol (0.3% of the static energy). "], "spin": {"net_unpaired_electrons": "1", "about": "The lowest that was found in r²SCAN, for the molecule in its starting shape. It's held in both phases, with the crystal's molecules parallel.", "others_in_kJ_per_mol_above_it": {"3": 285}}, "sublimation": [{"change": "V(acac)2O, crystal → V(acac)2O, gas", "static_energy_kJ_per_mol": {"rev-vdW-DF2": 141.8, "r²SCAN-D4": 138.7, "r²SCAN+rVV10": 153.9, "PBE0-D4": 132.9, "range": "21.0 kJ/mol, 15% of their mean size"}, "enthalpy_at_298_K_kJ_per_mol": {"rev-vdW-DF2": 136.6, "r²SCAN-D4": 133.4, "r²SCAN+rVV10": 148.6, "PBE0-D4": 127.7, "range": "20.9 kJ/mol, 15% of their mean size"}, "entropy_at_298_K_and_1_bar_J_per_mol_K": 251, "zero_point_change_kJ_per_mol": -5.8}], "vapour_pressure_over_the_crystal": {"°C": [25, 125, 175, 225], "log10_Pa": {"r²SCAN-D4": [-5.3, 0.6, 2.5, 4.0], "r²SCAN+rVV10": [-7.9, -1.4, 0.7, 2.4], "PBE0-D4": [-4.2, 1.3, 3.2, 4.6]}, "K_at_which_it_is_133_Pa_(1_Torr)": {"rev-vdW-DF2": 448, "r²SCAN-D4": 438, "r²SCAN+rVV10": 488, "PBE0-D4": 418, "range": "70 K, 16% of their mean size"}}, "parts_of_the_first_static_energy_kJ_per_mol": {"parting_the_rigid_molecules_in_rev-vdW-DF2": 150.0, "their_relaxing_in_the_gas_in_rev-vdW-DF2": -8.1, "the_D4_term_of_r²SCAN-D4": 65.2, "the_D4_term_of_PBE0-D4": 116.1}, "in_rev-vdW-DF2": {"mean_bonds_Å": {"measured": {"V–O": 1.901}, "relaxed_crystal": {"V–O": 1.903}, "gas": {"V–O": 1.909}}, "crystal": {"density_g_per_cm3": 1.565, "short_contacts_between_molecules_Å": {"O···H": 2.31, "C···C": 3.24, "H···H": 2.17, "V···C": 3.65}, "lowest_optical_modes_at_Γ_cm-1": "46 47 51 65 68 72 76 76 96 96 102 106", "space_group": "P-1", "hall_symbol": "-P 1", "cell_Å_and_degrees": [7.236, 8.079, 11.199, 72.572, 72.172, 67.29], "fractional_sites": "V 0.1446 0.2890 0.7244; O 0.3490 0.1842 0.7824; O 0.1511 0.5385 0.6354; O 0.2191 0.2284 0.5545; O 0.9897 0.1156 0.7702; O 0.9359 0.4150 0.8582; C 0.3014 0.4928 0.4214; C 0.7819 0.1837 0.9716; C 0.2297 0.5965 0.5169; C 0.2891 0.3172 0.4432; C 0.8594 0.0811 0.8751; C 0.8217 0.3447 0.9593; C 0.2314 0.7898 0.4814; C 0.3573 0.2174 0.3362; C 0.7845 0.9266 0.8883; C 0.7295 0.4508 0.0642; H 0.3646 0.5557 0.3243; H 0.6820 0.1360 0.0595; H 0.0962 0.8768 0.4396; H 0.3682 0.8039 0.4072; H 0.2211 0.8374 0.5663; H 0.5076 0.1100 0.3423; H 0.3678 0.3103 0.2419; H 0.2473 0.1479 0.3471; H 0.6463 0.9845 0.8470; H 0.7393 0.8637 0.9897; H 0.9009 0.8237 0.8346; H 0.8508 0.4765 0.0891; H 0.6484 0.3780 0.1506; H 0.6217 0.5863 0.0313"}, "gas": {"V(acac)2O": {"search": "The learned potential OrbMol-v2 relaxed 16 shaken starts, with any groups turned, and no other isomer tried. DFT relaxed the shape that it has in the crystal's start, and the potential's lowest. They ended within 0.3 kJ/mol.", "ligand_atoms_at_bonding_distance": "V has 5 O", "dipole_D_in_r²SCAN": 3.51, "symmetry_within_0.3_Å": {"symmetry_number": 2}, "lowest_modes_cm-1": "27 33 65 70 74 80 81 81 116 125 150 151", "structure_Å": "V -0.326 -0.026 0.342; O -1.428 -0.115 1.499; O -0.792 -1.398 -1.016; O -0.962 1.322 -0.970; O 0.946 1.410 0.855; O 1.116 -1.310 0.808; C -2.126 -0.090 -2.489; C 2.580 0.127 2.013; C -1.601 -1.300 -2.013; C -1.754 1.159 -1.971; C 1.987 1.331 1.608; C 2.141 -1.128 1.566; C -1.949 -2.600 -2.683; C -2.262 2.427 -2.598; C 2.573 2.651 2.028; C 2.887 -2.377 1.942; H -2.798 -0.118 -3.346; H 3.466 0.171 2.646; H -1.023 -3.105 -2.999; H -2.607 -2.463 -3.550; H -2.438 -3.261 -1.951; H -2.829 2.997 -1.845; H -2.900 2.238 -3.470; H -1.407 3.053 -2.894; H 2.802 3.248 1.132; H 3.480 2.533 2.633; H 1.819 3.211 2.601; H 2.210 -3.047 2.495; H 3.774 -2.168 2.553; H 3.186 -2.911 1.027"}}}, "run_times": ["r²SCAN single point on a molecule, to choose its spin, in VASP, 2 runs (30 atoms): 121 to 342 s each on 16 vCPUs (AMD EPYC, Intel Xeon).", "rev-vdW-DF2 relaxation of a crystal and its cell in VASP (60 atoms): 1,285 s on 16 vCPUs (AMD EPYC).", "rev-vdW-DF2 force constants of a crystal by finite differences in VASP, 6 runs (180 atoms): 4,223 to 8,640 s each on 16 vCPUs (AMD EPYC, Intel Xeon).", "phonons and free energies from the force constants, in Phonopy (60 atoms): 3 s on 4 vCPUs (AMD EPYC).", "single points on a crystal, up to r²SCAN+rVV10, in VASP (60 atoms): 667 s on 16 vCPUs (AMD EPYC).", "single points on a crystal, up to PBE0, in VASP (60 atoms): 6,803 s on 16 vCPUs (AMD EPYC).", "rev-vdW-DF2 single point on a molecule in its crystal's shape, in VASP (30 atoms): 730 s on 16 vCPUs (AMD EPYC).", "a search of a molecule's shapes, with the learned potential OrbMol-v2 (30 atoms): 38 s on 8 vCPUs (AMD EPYC).", "rev-vdW-DF2 relaxation of a molecule in VASP, 2 runs (30 atoms): 455 to 1,059 s each on 16 vCPUs (AMD EPYC, Intel Xeon).", "rev-vdW-DF2 force constants of a molecule by finite differences in VASP, 2 runs (30 atoms): 1,736 to 1,848 s each on 16 vCPUs (AMD EPYC, Intel Xeon).", "single points on a molecule, up to r²SCAN+rVV10, in VASP (30 atoms): 1,000 s on 16 vCPUs (AMD EPYC).", "single points on a molecule, up to PBE0, in VASP (30 atoms): 2,336 s on 16 vCPUs (AMD EPYC)."]}